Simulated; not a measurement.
{"formula": "Ca3Al2P4", "space_group": "Pnnm", "property": "effective masses", "method": {"name": "r²SCAN without spin–orbit coupling or phonons, as the bare bands' conductivity masses, averaged over each edge's carriers at 300 K", "program": "The DFT code and BoltzTraP2 26.3.1", "known_error": "In our tests against HSE06 with spin–orbit coupling, r²SCAN's mean masses were 8% off for the electrons of 12 semiconductors and 13% off for the holes of nine, which were mostly too light."}, "notes": ["A carrier's mass is the harmonic mean over directions.", "The distance to the next band is the least at one k-point, among the states within 0.1 eV of the edge.", "The remaining notes are on the crystal's structure and ground state.", "The gap in r²SCAN is typically 20 to 30% too narrow, by our tests."], "values": {"electron_mass_mₑ": 0.36, "electron_masses_by_direction_mₑ": {"along c": 0.14, "along b": 1.2, "along a": 1.6}, "electron_density_of_states_mass_mₑ": 0.64, "effective_density_of_conduction_states_at_300_K_per_cm3": 1.3e+19, "conduction_bottom_at": "Γ", "distance_to_the_next_conduction_band_eV": 0.1, "hole_mass_mₑ": 0.54, "hole_masses_by_direction_mₑ": {"along c": 0.24, "along b": 0.86, "along a": 5.5}, "hole_density_of_states_mass_mₑ": 0.99, "effective_density_of_valence_states_at_300_K_per_cm3": 2.5e+19, "valence_top_at": "Γ", "distance_to_the_next_valence_band_eV": 0.07}, "structure": {"cell": {"a": 6.6, "b": 15.237, "c": 3.987}, "sites": [["Ca", "2a", 0, 0, 0], ["Ca", "4g", 0.2902, 0.2002, 0], ["Al", "4g", 0.1226, 0.4182, 0], ["P", "4g", 0.234, 0.5667, 0], ["P", "4g", 0.2621, 0.8392, 0]], "relaxed_in": "r²SCAN", "starting_structure": "a calculated one from the Open Quantum Materials Database"}, "ground_state": {"method": "r²SCAN", "program": "dft", "energy_above_hull_meV_per_atom": 0, "magnetic_order": "none"}, "run_times": {"this_property": ["r²SCAN single point with band energies, 6 runs (18 atoms, 24 k-points): from 11 s (bands at 36 k-points) to 20 s (bands at 320 k-points) on 16 vCPUs (AMD EPYC), summing to 1.7 min.", "BoltzTraP2, band interpolation and Boltzmann transport (18 atoms, 6 bands, 557 irreducible k-points): 11 s on 4 vCPUs (Intel Xeon).", "Together these used 28 vCPU-minutes."]}}